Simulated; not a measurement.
{"formula": "CoRh3", "space_group": "Imm2", "property": "orbital make-up of the electronic states", "method": {"name": "r²SCAN, with Löwdin's projections of the states", "program": "our DFT code", "known_error": "In our tests on 61 crystals, our DFT code and VASP agreed within 0.05 eV on a centre and 1 point on a share nine times in ten, but another choice of orbitals often changes a share by 10 to 60% of itself, and typically moves a centre by 0.1 eV, or by 0.3 for an early metal's d and 0.7 for a metal's p."}, "notes": ["Our DFT code projects the states on free atoms' orbitals, made orthogonal by Löwdin's method, and our own script averages over energy, so counts and shares are approximate.", "A shell's centre is the mean energy of the middle 80% of its filled states, over all its element's atoms, and its marks are the means around their 10% and 90% points. Its count includes its share of the bonds, so a formally empty shell has one too.", "Energies are from the Fermi level, and states are counted down to −12 eV. A shell may have gaps between its marks, so its centre is a mean and needn't be a level. Weight in a distant band can pull a mark far out, and the centre too.", "Densities of states are of both spins, and are converged to about 5%, except beside narrow peaks and in dips. Those at the Fermi level are averaged over about 0.1 eV, so beside a steep edge they take in its tail.", "The rest of the states lies in shells that aren't named, such as most elements' outer s, or in no orbital, as between the atoms. Most metals' empty p shells aren't projected on, so their neighbours' counts and shares take in part of that weight.", "The remaining notes are on the crystal's structure and ground state.", "r²SCAN puts the magnetic metals Cr, Fe and Co too low in energy beside many of their compounds, so one that has been made can seem unstable, most of all where that element is among its competing phases.", "r²SCAN can give a metal moments that are too large, or that the real one lacks, and can choose the wrong order."], "caution": "The crystal's structure or ground state is in some doubt; see the notes after the results.", "values": {"filled_shells": {"Co 3d": {"electrons_per_atom": 7.6, "centre_eV": -2.85, "lower_mark_eV": -5.0, "upper_mark_eV": -0.6}, "Rh 4d": {"electrons_per_atom": 8.2, "centre_eV": -3.15, "lower_mark_eV": -5.6, "upper_mark_eV": -0.8}}, "states_at_the_fermi_level_per_eV_per_atom": 1.03, "mean_states_per_eV_per_atom_in_ranges_from_the_fermi_level": {"−1.5 to 0 eV": 1.26, "−0.3 to 0 eV": 0.97, "0 to 0.3 eV": 1.11, "0 to 1.5 eV": 1.1}, "shares_at_the_fermi_level_percent": {"Rh 4d": 70, "Co 3d": 24, "the rest": 6}, "states_at_the_fermi_level_per_eV_per_atom_of_its_element": {"Co 3d": 0.99, "Rh 4d": 0.96}}, "structure": {"cell": {"a": 2.676, "b": 8.515, "c": 4.646}, "sites": [["Co", "2a", 0, 0, 0], ["Rh", "2b", 0, 0.5, 0.0044], ["Rh", "4d", 0, 0.2526, 0.6728]], "relaxed_in": "r²SCAN", "starting_structure": "a calculated one from the Alexandria database"}, "ground_state": {"method": "r²SCAN", "program": "our DFT code", "energy_above_hull_meV_per_atom": 28, "magnetic_order": "ferromagnetic"}, "notes_on_the_results": {"notes": ["Within 1.5 eV of the Fermi level the density of states, per eV and atom and averaged over about 0.1 eV, is highest (1.57) at the lower end of that range. Within 1.5 eV of the Fermi level it is lowest (0.30) at the upper end of that range.", "The remaining notes are on the crystal's structure and ground state.", "Another structure of this formula, one built by analogy with a form of FeRh₃, in space group P6_3/mmc, lies 12 meV per atom below the crystal."]}, "run_times": {"this_property": ["Our DFT code, r²SCAN single point with density of states (4 atoms, 14×14×14 k-mesh, 26×26×26 k-mesh for the density of states, spin-polarised): 3.7 min on 16 vCPUs (Intel Xeon)."]}}